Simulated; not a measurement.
{"formula": "AgInSeS", "space_group": "Cc", "property": "point defect", "of": {"defect": "F on S's site"}, "method": {"name": "r²SCAN+rVV10 supercell at one k-point, searched from several starting structures in PBEsol, corrected for its size, and set against HSE06's band edges", "program": "VASP 6.6.1, with our DFT code for the band edges and the permittivity, and pydefect 0.10.1 for the correction", "known_error": "Twenty donors' levels were 0.15 eV from measured ones on average, but the seven deeper than 0.1 eV were 0.4 off and the worst 1.4; formation energies were 0.5 eV off for Schottky and Frenkel pairs, nearly all in halides, and a like calculation of neutral oxygen vacancies was 0.8 eV off."}, "notes": ["Charges from +1 to −1 were calculated, in a supercell of 48 atoms whose images lie 11.1 Å apart. There, at one mean-value k-point, away from Γ, VASP relaxed nine defect structures with PBEsol, and then, with r²SCAN+rVV10, the best at each charge that the defect held. A relaxation stops, often at its first step in the second functional, once it is predicted to gain under 4 meV more in the first or 8 meV in the second, and that gain is counted. One that runs out of steps may have up to 50 meV left. The size correction (after Kumagai and Oba) uses a static permittivity of 10.2 to 11.0 by axis.", "F₂ is taken as no richer than at 1000 K and 1 bar, and all else is at 0 K.", "The remaining notes are on the crystal's structure and ground state.", "r²SCAN+rVV10 puts Cu's and Ag's filled d levels too high, so such a compound's gap is typically 0.6 to 1.1 eV too narrow, and can close."], "caution": "Some of these results are doubtful; see the notes after them.", "structure": {"cell": {"a": 8.453, "b": 8.481, "c": 7.111, "beta": 126.01}, "sites": [["Ag", "4a", 0, 0.1519, 0], ["In", "4a", 0.0113, 0.3753, 0.504], ["Se", "4a", 0.1328, 0.1187, 0.746], ["S", "4a", 0.1329, 0.3884, 0.2602]], "relaxed_in": "r²SCAN+rVV10", "starting_structure": "a calculated one from the Open Quantum Materials Database"}, "values": {"host_band_gap_eV": 1.22, "stable_charges": [1, -1], "further_charges_may_be_stable": true, "transition_levels": [{"charges": "+1/-1", "above_valence_band_eV": 1.17, "below_conduction_band_eV": 0.05}], "formation_energy_with_fermi_level_at_valence_band_top_eV": {"+1": 0.44, "-1": 2.78}, "formation_energy_with_fermi_level_in_mid_gap_eV": 1.05, "growth_for_these_energies": {"favours_the_defect": "most", "chemical_potentials_from_elements_at_0_K_eV": {"F": -3.36, "S": -0.5}, "in_equilibrium_with": ["elemental Ag", "solid AgIn₅S₈ from the Materials Project", "solid AgInSe₂ from the Materials Project", "solid InF₃ from the Materials Project"]}}, "ground_state": {"method": "r²SCAN+rVV10", "program": "our DFT code", "energy_above_hull_meV_per_atom": 5, "magnetic_order": "none"}, "notes_on_the_results": {"notes": ["Aligned by the mean electrostatic potential, HSE06's valence-band top lies 0.39 eV below r²SCAN+rVV10's, and its conduction-band bottom 0.23 eV above r²SCAN+rVV10's, whose gap is 0.60 eV with the supercell's settings. Unless it is said below, a deep level stays put while those edges move, so its depth changes by that edge's shift.", "The level (+1/−1) takes more than one electron at once, but there the charge 0 lies 0.04 eV higher by a hydrogen-like estimate, so near that a negative U isn't shown.", "At a charge of +1, it has 2 In at 2.16 Å, where S had 2 In at 2.49 Å and 2 Ag at 2.50 to 2.54 Å (of which 2 Ag are now 3.75 to 3.87 Å away), and lies 0.8 Å off the site, and 2 Ag atoms have moved 0.7 to 0.8 Å away from the defect's site. At a charge of −1, it has 1 In at 2.05 Å and 2 Ag at 2.46 to 2.55 Å, where S had 2 In at 2.49 Å and 2 Ag at 2.50 to 2.54 Å (of which 1 In is now 2.86 Å away), and lies 1.1 Å off the site, and one In atom has moved 0.8 Å towards the defect's site.", "These energies put the crystal 5 meV per atom above its competing phases of other formulas, which is within the functional's error, so it is taken as level with them, which narrows the chemical potentials' range or fixes them.", "The level (+1/−1) lies so near the conduction-band bottom that the charge −1 may not be stable. Only the nearest neighbours are listed, so longer bonds may be left out."]}, "run_times": {"this_property": ["Our DFT code, r²SCAN single point, 2 runs (8 atoms): 11 s (48 k-points) and 23 s (200 k-points) on 4 vCPUs (AMD EPYC).", "Our DFT code, r²SCAN single point with band energies (8 atoms, 120 k-points, bands at 172 k-points): 20 s on 16 vCPUs (AMD EPYC).", "Our DFT code, r²SCAN single point with band energies, 2 runs (8 atoms): 12 s (100 k-points, bands at 4 k-points) and 19 s (120 k-points, bands at 5 k-points) on 4 vCPUs (AMD EPYC).", "Our DFT code, HSE06 single point with band energies (8 atoms, 75 k-points, bands at 1 k-point): 78 s on 16 vCPUs (AMD EPYC).", "Our DFT code, r²SCAN DFPT Γ-point phonons, permittivity and Born charges with their ground state (8 atoms, 200 k-points, further k-points of its own for the field's response): 2.6 min on 16 vCPUs (AMD EPYC).", "pydefect, finite-size charge corrections, 9 runs: 2 to 3 s each on 4 vCPUs, summing to 24 s.", "Its runs, timed or not, include those on the perfect crystal, and any on an element, but not those behind its hull of competing phases."]}}